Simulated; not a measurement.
{"formula": "C14H10Br2CoN2S2", "space_group": "P2/c", "property": "Bader charges", "method": {"name": "r²SCAN+rVV10, with Bader's analysis of the density", "program": "our DFT code", "known_error": "In our tests on over 100 crystals, our DFT code's and VASP's mean charges of an element differed by 0.01 e in the median, and by about 0.3 e at most, in perchlorates, where our DFT code's match a calculation with all the electrons."}, "notes": ["Sites are numbered by element in the order of the structure's list, and are given only where an element's atoms differ by 0.05 e or more.", "A Bader charge is not an oxidation state: in a salt it's usually smaller, and in an alloy it also counts how the atoms share the space.", "Our own script averages the atoms' charges, and gives any maximum of the density on a bond between two like atoms of a non-metal or metalloid to those atoms.", "The remaining notes are on the crystal's structure and ground state.", "Without a U, the gap in r²SCAN+rVV10 of a compound with moments on an open d shell can be several times too narrow.", "r²SCAN+rVV10 can choose the wrong magnetic order, or give one to a crystal that really has none."], "values": {"mean_charges_e": {"N": -1.33, "H": 0.09, "Co": 1.13, "C": 0.08, "S": 0.37, "Br": -0.62}, "charges_of_unlike_sites_e": {"H1": 0.15, "H2": 0.08, "H3": 0.1, "H4": 0.06, "H5": 0.07, "C1": 0.41, "C2": 0.43, "C3": -0.22, "C4": -0.01, "C5": 0.0, "C6": -0.02, "C7": -0.03}, "mean_basin_volumes_Å3": {"N": 13.5, "H": 6.0, "Co": 12.7, "C": 10.5, "S": 24.7, "Br": 39.5}}, "structure": {"cell": {"a": 7.593, "b": 6.947, "c": 15.485, "beta": 113.23}, "sites": [["N", "4g", 0.0936, 0.031, 0.362], ["H", "4g", 0.0672, 0.2213, 0.6949], ["H", "4g", 0.266, 0.382, 0.4181], ["H", "4g", 0.4274, 0.1301, 0.1644], ["H", "4g", 0.4237, 0.1957, 0.7975], ["H", "4g", 0.4893, 0.4499, 0.584], ["Co", "2e", 0, 0.2061, 0.25], ["C", "4g", 0.0354, 0.1458, 0.865], ["C", "4g", 0.2213, 0.09, 0.45], ["C", "4g", 0.262, 0.0522, 0.0199], ["C", "4g", 0.3027, 0.2726, 0.4722], ["C", "4g", 0.3923, 0.018, 0.1116], ["C", "4g", 0.4271, 0.3083, 0.5637], ["C", "4g", 0.4743, 0.1634, 0.6321], ["S", "4g", 0.1293, 0.2572, 0.972], ["Br", "4g", 0.2248, 0.4084, 0.2232]], "relaxed_in": "r²SCAN+rVV10", "starting_structure": "a measured one from the Crystallography Open Database"}, "ground_state": {"method": "r²SCAN+rVV10", "program": "our DFT code", "energy_above_hull_meV_per_atom": 250, "magnetic_order": "antiferromagnetic"}, "run_times": {"this_property": ["Our DFT code, r²SCAN+rVV10 single point with Bader charges (124 atoms, 32 k-points, spin-polarised): 7.5 min on 16 vCPUs (Intel Xeon)."]}}